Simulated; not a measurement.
{"material": "amorphous SiO₂/largely crystalline HfO₂ with an oxide layer of 50% Sc and 50% Tc", "family": "dipole layers between amorphous silica and largely crystalline hafnia", "design": {"dopant": "Sc", "codopant": "Tc", "share": 50}, "added_cations_1e14_per_cm2": {"Sc": 3.63, "Tc": 3.63}, "method": "Learned potentials made this structure. NEP89 quenched the two films, and PET-MAD relaxed them, and then, with every mass set to 25 u, melted the middle of the stack at 5000 K, held it at 3200 K for 4.5 ps, cooled it to 1400 K in 9 ps and then to 100 K, and relaxed it. r²SCAN at 500 eV (PAW, Γ point, dipole correction) then relaxed it for up to 12 steps, towards 0.12 eV/Å. Atoms tagged 0 stayed where the potentials put them, and those tagged 2 moved as one body. The undoped stacks' and crystalline oxides' values were calculated beforehand in the DFT code, with the same PAW files. A threshold shift is the vacuum step of a blank, which is the same stack with a layer of HfO₂, less this stack's. In trials with Tc alone, no chain of bonds joined the silica to the hafnia in 8 of 11 cells. The shift of such a cell is that of two separate faces with the oxide between them, and not of a bonded gate stack.", "check_against_measurements": "This method missed its check: for six elements, differences between mean shifts were 0.32 V off, where 0.25 was allowed and predicting no change gives 0.44. That supports a large change's direction, and not its size. The other quantities are unchecked. Measured with Sc alone, in other stacks: −0.05 V for a whole film of its oxide, with fixed charge taken out (Adachi et al., ECS Transactions 11(4), 157, 2007). No measured shift was compared for Tc.", "limits": "There is no silicon channel, gate metal or fixed charge, and the layer was put at the interface by hand. The potentials have no explicit long-range electrostatics. PET-MAD's energies favour large dipoles more than r²SCAN's do, so it probably exaggerates differences between layers. The slab's free faces can set its gap. The melt's height is fixed by an assumed volume for each oxide, which the added thickness mostly repeats.", "note": "This is one small glass. Its step scatters from glass to glass by 0.6 to 1.2 V, depending on the layer, so only the mean of many is a prediction. A state's shares are as the DFT code divides it among the atoms, and another division would give other shares.", "zero_of_the_shifts": "The blank only adds HfO₂ to HfO₂, which should shift nothing, yet its vacuum step lies 0.26 ± 0.05 V from that of the stack with no layer, for an unknown cause. So the zero of these shifts is unsure by about that much, and those from the blank were mostly more negative than the measured ones. This layer's mean shift is negative from the blank and positive from the stack with no layer, so the calculation doesn't show which way it moves a threshold.", "threshold_shift_of_all_cells_V": {"mean": -0.241, "standard_error": 0.084, "cells": 105, "mean_from_the_stack_with_no_layer": 0.039}, "r2SCAN": {"vacuum_step_hafnia_less_silica_eV": -1.811, "slab_gap_eV": 1.463, "highest_filled_state_shares": {"Si": 0.0, "O": 0.95, "Hf": 0.05, "Tc": 0.0, "Sc": 0.0}, "lowest_empty_state_shares": {"Si": 0.0, "O": 0.48, "Hf": 0.01, "Tc": 0.5, "Sc": 0.01}, "threshold_shift_V": 0.418, "largest_force_left_eV_per_angstrom": 7.044, "dopants": {"Sc": {"effective_coordination_number": 4.69, "oxygen_bond_angstrom": 2.039, "share_of_its_oxygens_on_Si": 0.15, "share_of_its_oxygens_on_Hf": 0.6}, "Tc": {"effective_coordination_number": 4.09, "oxygen_bond_angstrom": 1.724, "share_of_its_oxygens_on_Si": 0.0, "share_of_its_oxygens_on_Hf": 0.35}}, "Si_O_Si_bridges": 46, "oxygens_on_one_Si": 4, "O_O_bonds": 0}, "structure_from_the_learned_potentials": {"cell_angstrom": [10.5, 10.5, 30.0], "elements": "Si O O O O O O O O O Si Si O Si O O O O O Si O O Si Si Si O O Si O O O O O Si Si Si Si O O O Si O Si O O Si O Si O O O O O O O Si Si O O Si O Si Si O O Si O O O O O Si Hf Hf O Hf Hf O O O Hf O Hf O O O O O O O O O O O Hf Hf O O O O O O O O O O O Hf O O O Hf O Hf Hf O Hf O O Hf O Hf Hf O O Hf O O Hf O O Hf Hf O Hf O O O Hf O Hf O O Hf O O O O O Tc O O O O O O Tc O Sc O O O O O Sc O O Sc Tc O Sc Tc", "tags": "0100100000001111101000011001101000111101010101101010101100100110000111101112121222122222222111221122211212211212121112121222111221112121111212211111111111111111111111111111", "positions_angstrom": [[1.001, 0.464, 6.043], [0.707, 9.125, 9.854], [0.733, 9.462, 5.417], [10.414, 1.648, 5.702], [2.638, 8.699, 11.546], [9.079, 9.995, 8.381], [3.467, 5.588, 7.256], [7.79, 6.24, 5.055], [2.524, 7.428, 5.43], [0.857, 7.606, 7.368], [3.625, 1.691, 6.507], [9.263, 5.832, 5.638], [0.286, 3.344, 10.481], [4.054, 9.415, 11.324], [3.971, 0.326, 12.096], [7.249, 4.085, 12.072], [7.224, 6.645, 11.441], [1.061, 4.887, 7.605], [0.473, 10.043, 12.458], [0.24, 6.236, 7.998], [2.949, 3.075, 6.994], [9.174, 3.035, 7.735], [0.988, 7.881, 5.766], [7.903, 5.185, 11.152], [1.831, 3.758, 10.766], [4.939, 6.402, 5.107], [7.831, 2.153, 5.677], [10.05, 0.585, 13.329], [0.183, 6.346, 9.579], [4.55, 7.909, 7.187], [4.811, 1.768, 10.086], [6.599, 3.22, 7.735], [0.977, 0.293, 7.649], [2.572, 4.368, 7.868], [9.718, 2.133, 10.706], [0.088, 10.293, 8.918], [0.289, 6.084, 11.181], [7.393, 9.005, 10.23], [10.41, 6.859, 5.046], [5.279, 8.437, 11.789], [3.802, 6.824, 6.222], [8.281, 2.365, 9.964], [9.294, 2.764, 6.111], [7.822, 4.801, 9.534], [5.089, 1.95, 5.839], [6.388, 7.823, 10.767], [2.716, 4.072, 9.429], [7.906, 3.385, 8.712], [0.433, 1.262, 14.526], [3.947, 0.714, 7.74], [2.656, 2.595, 11.513], [9.305, 6.053, 7.262], [0.018, 0.979, 9.958], [6.349, 5.993, 7.217], [1.613, 5.186, 11.527], [4.135, 1.876, 11.606], [7.565, 9.588, 8.711], [6.233, 4.165, 5.28], [0.387, 7.511, 11.911], [6.339, 5.727, 5.611], [6.504, 0.295, 8.485], [4.947, 0.544, 9.008], [1.032, 8.914, 11.449], [2.498, 0.951, 5.595], [7.126, 8.416, 7.692], [6.422, 2.822, 6.148], [9.533, 4.225, 5.386], [9.436, 5.372, 11.644], [5.629, 7.165, 9.488], [4.962, 2.632, 12.717], [4.387, 9.716, 9.755], [5.906, 7.376, 7.922], [1.958, 2.907, 20.869], [8.956, 2.823, 20.904], [5.568, 1.104, 18.648], [8.834, 7.05, 24.526], [1.658, 8.29, 20.855], [1.83, 8.304, 22.941], [2.194, 6.664, 19.781], [1.834, 0.329, 23.136], [3.583, 9.716, 23.425], [5.333, 8.304, 22.943], [5.541, 8.076, 20.816], [0.086, 5.9, 24.949], [3.583, 3.093, 24.896], [8.833, 5.577, 23.14], [0.083, 8.34, 24.898], [5.332, 3.053, 22.94], [7.079, 3.092, 24.896], [7.083, 8.342, 24.901], [3.584, 0.653, 24.95], [3.184, 8.535, 17.518], [7.43, 4.405, 17.812], [10.496, 9.528, 21.322], [3.584, 4.465, 23.425], [0.083, 9.714, 23.428], [8.993, 6.328, 19.232], [3.434, 4.321, 21.204], [0.084, 3.091, 24.894], [7.082, 0.652, 24.954], [1.834, 3.054, 22.94], [4.306, 3.826, 17.946], [0.051, 4.225, 21.319], [3.584, 5.902, 24.952], [0.388, 7.414, 17.627], [8.832, 8.304, 22.943], [5.335, 0.328, 23.136], [7.07, 10.196, 18.995], [9.514, 3.67, 19.065], [5.332, 5.579, 23.137], [2.933, 5.76, 17.258], [7.083, 9.715, 23.43], [5.614, 6.56, 16.735], [1.835, 7.049, 24.523], [3.566, 10.476, 19.149], [10.44, 1.466, 17.79], [3.48, 5.137, 19.324], [8.832, 0.328, 23.14], [6.202, 8.372, 14.723], [5.334, 1.8, 24.523], [6.413, 5.61, 14.264], [8.833, 1.8, 24.525], [5.333, 7.05, 24.526], [7.082, 5.903, 24.95], [0.252, 1.725, 20.856], [10.39, 0.34, 19.484], [7.105, 9.452, 21.173], [0.084, 0.652, 24.95], [1.834, 1.801, 24.523], [7.169, 7.884, 19.093], [0.055, 7.01, 21.107], [8.801, 8.0, 20.849], [7.082, 4.465, 23.425], [8.371, 1.157, 19.897], [0.084, 4.465, 23.424], [1.722, 4.051, 19.234], [7.388, 4.124, 20.922], [7.59, 2.355, 14.75], [4.837, 1.939, 17.032], [1.836, 5.579, 23.133], [7.509, 0.549, 15.419], [3.579, 8.343, 24.895], [8.832, 3.054, 22.941], [7.091, 5.633, 19.649], [1.047, 9.799, 16.361], [3.526, 5.492, 14.703], [3.105, 1.009, 17.372], [9.535, 1.722, 12.26], [5.138, 6.256, 19.821], [1.686, 8.242, 16.734], [7.709, 9.692, 17.121], [3.586, 9.053, 21.164], [7.195, 6.785, 21.341], [4.961, 3.576, 15.614], [8.275, 6.94, 15.957], [2.211, 3.369, 15.944], [3.472, 4.549, 16.075], [1.634, 9.726, 19.32], [6.393, 3.48, 13.675], [8.765, 10.352, 14.03], [7.813, 1.762, 17.259], [9.199, 9.247, 19.188], [9.694, 3.789, 16.27], [1.927, 7.502, 15.257], [1.212, 1.424, 16.268], [5.564, 0.722, 15.69], [5.202, 9.307, 19.264], [8.7, 7.913, 17.719], [6.606, 6.88, 15.393], [3.125, 1.43, 20.343], [0.335, 5.532, 19.759], [8.74, 3.225, 17.511]]}, "structure_after_r2SCAN": {"cell_angstrom": [10.5, 10.5, 30.0], "elements": "Si O O O O O O O O O Si Si O Si O O O O O Si O O Si Si Si O O Si O O O O O Si Si Si Si O O O Si O Si O O Si O Si O O O O O O O Si Si O O Si O Si Si O O Si O O O O O Si Hf Hf O Hf Hf O O O Hf O Hf O O O O O O O O O O O Hf Hf O O O O O O O O O O O Hf O O O Hf O Hf Hf O Hf O O Hf O Hf Hf O O Hf O O Hf O O Hf Hf O Hf O O O Hf O Hf O O Hf O O O O O Tc O O O O O O Tc O Sc O O O O O Sc O O Sc Tc O Sc Tc", "tags": "0100100000001111101000011001101000111101010101101010101100100110000111101112121222122222222111221122211212211212121112121222111221112121111212211111111111111111111111111111", "positions_angstrom": [[1.001, 0.464, 6.043], [0.74, 9.117, 9.816], [0.733, 9.462, 5.417], [10.414, 1.648, 5.702], [2.635, 8.776, 11.577], [9.079, 9.995, 8.381], [3.467, 5.588, 7.256], [7.79, 6.24, 5.055], [2.524, 7.428, 5.43], [0.857, 7.606, 7.368], [3.625, 1.691, 6.507], [9.263, 5.832, 5.638], [0.344, 3.342, 10.434], [4.07, 9.441, 11.318], [4.026, 0.358, 12.093], [7.465, 4.029, 12.171], [7.202, 6.602, 11.452], [1.061, 4.887, 7.605], [0.367, 10.042, 12.379], [0.24, 6.236, 7.998], [2.949, 3.075, 6.994], [9.174, 3.035, 7.735], [0.988, 7.881, 5.766], [7.954, 5.182, 11.168], [1.88, 3.768, 10.758], [4.939, 6.402, 5.107], [7.831, 2.153, 5.677], [9.988, 0.632, 13.206], [0.199, 6.361, 9.58], [4.55, 7.909, 7.187], [4.83, 1.779, 10.058], [6.599, 3.22, 7.735], [0.977, 0.293, 7.649], [2.572, 4.368, 7.868], [9.742, 2.164, 10.637], [0.09, 10.287, 8.902], [0.337, 6.098, 11.17], [7.405, 8.978, 10.224], [10.41, 6.859, 5.046], [5.277, 8.433, 11.758], [3.802, 6.824, 6.222], [8.282, 2.352, 9.939], [9.294, 2.764, 6.111], [7.82, 4.782, 9.572], [5.089, 1.95, 5.839], [6.398, 7.8, 10.757], [2.759, 4.08, 9.428], [7.906, 3.385, 8.712], [0.358, 1.285, 14.377], [3.947, 0.714, 7.74], [2.745, 2.659, 11.559], [9.305, 6.053, 7.262], [0.025, 0.962, 9.959], [6.349, 5.993, 7.217], [1.644, 5.187, 11.525], [4.2, 1.893, 11.576], [7.565, 9.588, 8.711], [6.233, 4.165, 5.28], [0.434, 7.519, 11.904], [6.339, 5.727, 5.611], [6.504, 0.295, 8.485], [4.953, 0.546, 8.989], [1.03, 8.93, 11.415], [2.498, 0.951, 5.595], [7.126, 8.416, 7.692], [6.422, 2.822, 6.148], [9.533, 4.225, 5.386], [9.481, 5.405, 11.639], [5.633, 7.146, 9.487], [5.14, 2.615, 12.638], [4.392, 9.728, 9.75], [5.906, 7.376, 7.922], [1.828, 2.536, 20.46], [8.841, 2.515, 20.448], [5.511, 0.879, 18.231], [8.723, 6.666, 24.12], [1.536, 7.891, 20.458], [1.719, 7.92, 22.535], [1.998, 6.311, 19.311], [1.722, -0.055, 22.73], [3.472, 9.332, 23.019], [5.221, 7.92, 22.537], [5.421, 7.743, 20.406], [-0.025, 5.516, 24.543], [3.472, 2.709, 24.49], [8.722, 5.193, 22.734], [-0.028, 7.956, 24.492], [5.22, 2.669, 22.534], [6.968, 2.708, 24.49], [6.971, 7.958, 24.495], [3.473, 0.269, 24.544], [3.023, 8.201, 17.143], [7.125, 4.132, 17.263], [10.376, 9.117, 20.934], [3.472, 4.081, 23.019], [-0.028, 9.33, 23.022], [8.846, 5.937, 18.76], [3.292, 3.981, 20.816], [-0.028, 2.707, 24.488], [6.971, 0.268, 24.548], [1.722, 2.67, 22.534], [4.34, 3.603, 17.744], [-0.066, 3.881, 20.883], [3.472, 5.518, 24.546], [0.169, 7.284, 16.992], [8.721, 7.92, 22.537], [5.224, -0.056, 22.73], [6.972, 9.967, 18.653], [9.197, 3.208, 18.497], [5.221, 5.195, 22.73], [2.712, 5.392, 16.826], [6.971, 9.331, 23.024], [4.919, 6.406, 15.989], [1.723, 6.665, 24.117], [3.428, 10.107, 18.766], [10.676, 0.958, 17.574], [3.334, 4.812, 18.98], [8.721, -0.056, 22.734], [5.91, 8.362, 14.342], [5.222, 1.416, 24.117], [6.139, 5.682, 13.745], [8.722, 1.416, 24.119], [5.221, 6.666, 24.12], [6.97, 5.519, 24.544], [0.136, 1.389, 20.501], [10.297, -0.062, 19.191], [7.006, 9.083, 20.779], [-0.028, 0.268, 24.544], [1.723, 1.417, 24.117], [6.996, 7.474, 18.693], [-0.09, 6.622, 20.674], [8.682, 7.639, 20.45], [6.97, 4.082, 23.019], [8.273, 0.743, 19.7], [-0.027, 4.081, 23.018], [1.602, 3.678, 18.815], [7.253, 3.792, 20.532], [7.77, 2.571, 15.334], [4.666, 1.841, 16.764], [1.724, 5.195, 22.727], [7.452, 0.388, 15.399], [3.468, 7.959, 24.489], [8.721, 2.67, 22.535], [6.933, 5.304, 19.266], [1.13, 9.564, 15.716], [3.201, 5.046, 14.155], [3.096, 0.619, 17.044], [9.498, 1.814, 12.193], [4.979, 5.952, 19.447], [1.6, 7.992, 16.204], [7.454, 9.307, 16.715], [3.476, 8.64, 20.758], [7.08, 6.419, 20.935], [5.213, 3.699, 15.413], [7.745, 6.696, 15.661], [2.698, 2.83, 15.714], [3.541, 4.392, 15.651], [1.527, 9.322, 18.967], [6.524, 3.386, 13.663], [8.609, 10.496, 13.846], [8.073, 1.204, 17.315], [9.022, 8.899, 18.769], [9.729, 3.743, 16.011], [1.945, 7.178, 14.789], [1.304, 1.176, 16.056], [5.589, 0.901, 15.265], [5.134, 9.066, 18.913], [8.519, 7.556, 17.333], [6.192, 6.868, 14.937], [3.009, 1.06, 19.971], [0.183, 5.157, 19.317], [8.416, 3.047, 16.838]]}, "run_times": ["melt and quench of 2 cells with the learned potential PET-MAD, 64 runs (172 atoms): 2,296 to 7,483 s each on 4 vCPUs (AMD EPYC, Intel Xeon).", "r²SCAN relaxation, 128 runs (172 atoms): 174 to 1,281 s each on 16 vCPUs (AMD EPYC, Intel Xeon).", "HSE06 single point, 4 runs (172 atoms): 741 to 2,002 s each on 16 vCPUs (AMD EPYC, Intel Xeon)."]}